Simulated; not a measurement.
{"formula": "Zr3Co2Zn9", "space_group": "Immm", "property": "magnetic ordering temperature, exchange couplings and magnons", "method": {"name": "r²SCAN linear response, with a classical Monte Carlo", "program": "The DFT code and UppASD 6.0.2"}, "notes": ["The spins are turned slightly, with all the electrons free to relax, and the energy is mapped on E = −Σ J e·e over pairs of unit vectors, so a positive J favours parallel spins.", "The model leaves out anisotropy, which can hold a collinear order against a small gain.", "The Curie–Weiss temperature is much rougher than an ordering temperature, and can have the wrong sign where couplings compete.", "A coupling's neighbours are the number of such pairs that an atom of its first site has, on average.", "An element's sites are numbered as they come in the structure.", "The remaining notes are on the crystal's structure and ground state.", "r²SCAN puts the magnetic metals Cr, Fe and Co too low in energy beside many of their compounds, so one that has been made can seem unstable, most of all where that element is among its competing phases.", "r²SCAN can give a metal moments that are too large, or that the real one lacks, and can choose the wrong order."], "caution": "Some of these results are doubtful; see the notes after them.", "structure": {"cell": {"a": 4.192, "b": 9.001, "c": 11.342}, "sites": [["Zr", "2a", 0, 0, 0], ["Zr", "4i", 0, 0, 0.3022], ["Co", "4h", 0, 0.1582, 0.5], ["Zn", "2d", 0.5, 0, 0.5], ["Zn", "8l", 0, 0.2771, 0.1313], ["Zn", "8l", 0, 0.3649, 0.3532]], "relaxed_in": "r²SCAN", "starting_structure": "a calculated one from the Alexandria database"}, "values": {"curie_temperature_K": null, "mean_field_temperature_K": null, "curie_weiss_temperature_K": 165, "model_keeps_the_order": false, "magnon_bandwidth_meV": null, "mean_spins_with_what_they_induce_μB": {"Co": 1.07}, "chief_couplings": [{"pair": "Co–Co", "distance_Å": 2.85, "neighbours": 1, "J_meV": 10.4}, {"pair": "Co–Co", "distance_Å": 4.19, "neighbours": 2, "J_meV": -0.5}, {"pair": "Co–Co", "distance_Å": 5.07, "neighbours": 2, "J_meV": 1.8}, {"pair": "Co–Co", "distance_Å": 6.15, "neighbours": 1, "J_meV": 7.2}, {"pair": "Co–Co", "distance_Å": 6.27, "neighbours": 4, "J_meV": 1.9}, {"pair": "Co–Co", "distance_Å": 7.45, "neighbours": 2, "J_meV": 4.8}, {"pair": "Co–Co", "distance_Å": 9.59, "neighbours": 8, "J_meV": 0.8}, {"pair": "Co–Co", "distance_Å": 10.4, "neighbours": 2, "J_meV": 1.6}]}, "ground_state": {"method": "r²SCAN", "program": "dft", "energy_above_hull_meV_per_atom": 50, "magnetic_order": "ferromagnetic", "kind_of_order_is_decided_in_this_method": false}, "notes_on_the_results": {"notes": ["In this calculation it is a metal. The moments on Zr1 (0.14 μB) and Zr2 (0.16 μB) count as induced, and not as spins. Induced moments are by Hirshfeld's partitioning.", "All of one atom's couplings add up to: Co +42.7 meV. The model fades them out between 12 and 24 Å, and each sum is of the faded ones, though the chief couplings are given whole.", "Cooled in UppASD, the model ends in a spiral with a period of about 34 Å, 2.0 meV per spin below this order. That gain is 8.5% of the cooled state's energy. In that state the Co–Co pairs at 6.27 Å that are parallel in this order have a mean cosine of +0.50, and the Co–Co pairs at 12.42 Å that are parallel in this order have a mean cosine of −0.50.", "In a classical Monte Carlo (UppASD) the cooled state orders at 141 K, against 180 K in mean field. Since that state isn't the collinear order that was calculated, neither of its temperatures is given as a value. Couplings from small turns may not hold so far from the calculated order, so they suggest only that turning some spins would lower it. Moments this small change their size as they turn, which the model leaves out, so the temperatures may be wrong by a factor of two or more.", "The response is on a k-mesh of 648 points, with a smearing of 0.1 eV.", "A metal's distant couplings converge slowly. In our test on 142 metals of up to 16 atoms, by the force theorem, a k-mesh 1.5 times as fine, with the couplings faded out by 36 Å, changed the mean-field temperature by a median 1%. It changed those stiffnesses and magnon speeds that we would give as values by a median 3%, and one in ten by over 14%, and it reversed the order's stability against small turns in 9 of the metals.", "The remaining notes are on the crystal's structure and ground state.", "The magnetic order is undecided, since the lowest states are too close to rank with confidence."]}, "run_times": {"this_property": ["r²SCAN single point (14 atoms, 81 k-points, spin-polarised, light settings): 24 s on 4 vCPUs (Intel Xeon).", "r²SCAN single point with exchange couplings (14 atoms, 648 k-points, spin-polarised): 8.7 min on 16 vCPUs (Intel Xeon).", "UppASD, classical Heisenberg Monte Carlo temperature scan with the model's ground state (2 spins and 533 couplings per cell, supercells of some thousands of spins): 7.7 min on 2 vCPUs (AMD EPYC).", "Together these used 2.6 vCPU-hours."]}}